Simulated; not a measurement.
{"formula": "Ba2GaGeN", "space_group": "P2_1/m", "property": "point defect", "of": {"defect": "Ge vacancy"}, "method": {"name": "HSE06 supercell at one k-point, with the atoms held where r²SCAN+rVV10 left them after a search in PBEsol, and corrected for its size", "program": "VASP 6.6.1, with our DFT code for the band gap and the permittivities, and pydefect 0.10.1 for the correction", "known_error": "Seven anion vacancies' levels were 0.5 eV from measured ones on average; those tests had no host whose gap r²SCAN closes."}, "notes": ["VASP then ran HSE06 on one of the defect's structures and on the perfect cell, with the atoms held. Those are the states that were stable in r²SCAN or might become so, and the hybrid hasn't tested any other charge. The valence-band top is the perfect cell's highest level, moved by r²SCAN's step from its k-point to the true top, and the gap of 0.4 eV is HSE06's by our DFT code.", "A shallow level's depth isn't the hybrid's own, since the model takes its mass and permittivity from the study in r²SCAN."], "caution": "Some of these results are doubtful; see the notes after them.", "values": {"host_band_gap_eV": 0.38, "stable_charges": [2, 1, 0], "further_charges_may_be_stable": true, "transition_levels": [{"charges": "+2/+1", "above_valence_band_eV": 0.34, "below_conduction_band_eV": 0.04, "kind": "shallow donor"}, {"charges": "+1/0", "above_valence_band_eV": 0.38, "below_conduction_band_eV": 0.0, "kind": "shallow donor"}]}, "structure": {"cell": {"a": 7.246, "b": 4.184, "c": 9.265, "beta": 108.86}, "sites": [["Ba", "2e", 0.1887, 0.25, 0.3819], ["Ba", "2e", 0.2033, 0.25, 0.9609], ["Ga", "2e", 0.5398, 0.25, 0.754], ["Ge", "2e", 0.6575, 0.25, 0.297], ["N", "2e", 0.8146, 0.25, 0.8281]], "relaxed_in": "r²SCAN+rVV10", "starting_structure": "a measured one from the Crystallography Open Database"}, "ground_state": {"method": "r²SCAN+rVV10", "program": "our DFT code", "energy_above_hull_meV_per_atom": 0, "magnetic_order": "none"}, "notes_on_the_results": {"notes": ["Charges from +4 to +2 were calculated, in a supercell of 50 atoms whose images lie 10.6 Å apart. There, at one mean-value k-point, away from Γ, VASP relaxed six defect structures with PBEsol, and then, with r²SCAN+rVV10, the best at each charge that the defect held. A relaxation stops, often at its first step in the second functional, once it is predicted to gain under 4 meV more in the first or 8 meV in the second, and that gain is counted. One that runs out of steps may have up to 50 meV left. The size correction (after Kumagai and Oba) uses a static permittivity of 16 to 39 by axis, from our DFT code's perturbation theory with r²SCAN. That functional gives this crystal a direct gap of only 0.51 eV, so the permittivity is a rough one, from a coarse k-mesh that avoids the points of high symmetry.", "As the Fermi level rises through the gap, the defect's charge goes from +2 to +1, then 0. (+2/+1) is shallow: no supercell had that charge, and a hydrogen-like model with a calculated band mass of 0.46 free-electron masses binds it by roughly 0.039 eV. (+1/0) is shallow: no supercell had that charge, and a hydrogen-like model with a calculated band mass of 0.46 free-electron masses binds it by under 0.01 eV. No negative state was found to be stable in the gap.", "Counting from the valence-band top, the study from r²SCAN+rVV10's energies, in the same gap, has (+2/+1) shallow, about 0.039 eV from the conduction-band bottom by a hydrogen-like model; (+1/0) shallow, under 0.01 eV from the conduction-band bottom by a hydrogen-like model.", "At a charge of +2, its 2 nearest Ga (at first 2.49 Å away) move about 0.05 Å outwards.", "No run was made at a charge of +1 and 0, so a deeper state there isn't ruled out. No run was made at a negative charge, since the search stops where PBEsol shows no level of the defect's own for more electrons, so such a state isn't ruled out.", "In r²SCAN+rVV10 the crystal's bands meet or nearly do, so its step to the valence-band top is rough.", "The remaining notes are on the crystal's structure and ground state.", "In r²SCAN+rVV10, a gap as narrow as this crystal's is often half the real one, or less."]}, "run_times": {"this_property": ["Our DFT code, r²SCAN single point, 2 runs (10 atoms): 8 s (36 k-points) and 14 s (144 k-points) on 4 vCPUs (AMD EPYC).", "Our DFT code, r²SCAN single point with band energies (10 atoms, 96 k-points, bands at 160 k-points): 14 s on 16 vCPUs (AMD EPYC).", "Our DFT code, r²SCAN single point with band energies, 2 runs (10 atoms, 96 k-points): 13 s (bands at 15 k-points) and 14 s (bands at 22 k-points) on 4 vCPUs (AMD EPYC).", "Our DFT code, HSE06 single point with band energies, 4 runs (10 atoms, 70 k-points): from 3.0 min (bands at 2 k-points) to 6.0 min (bands at 14 k-points) on 16 vCPUs (AMD EPYC), summing to 18 min.", "Our DFT code, r²SCAN single point with band energies (10 atoms, 72 k-points, bands at 4 k-points): 13 s on 4 vCPUs (AMD EPYC).", "Our DFT code, r²SCAN DFPT permittivity and Born charges with their ground state (10 atoms, 36 k-points): 2.1 min on 16 vCPUs (AMD EPYC).", "Our DFT code, r²SCAN DFPT Γ-point phonons with their ground state (10 atoms, 36 k-points): 7.4 min on 16 vCPUs (AMD EPYC).", "pydefect, finite-size charge corrections, 9 runs: 2 to 4 s each on 4 vCPUs (AMD EPYC), summing to 20 s.", "Its runs, timed or not, include those on the perfect crystal, and the semilocal search for the defect's structures."]}}